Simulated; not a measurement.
{"step": "SiH2Br2* → SiHBr2* + H*", "face": "C54-TiSi₂(111)", "about": "Part of a network of reactions for the thermal atomic layer deposition of TiSi2 on itself. The slab was cut from the crystal at rev-vdW-DF2's lattice (a = 4.805, b = 8.267, c = 8.541 Å), and is 6.9 Å thick, with its lowest 42% of atoms held and Si outermost. In rev-vdW-DF2 it had the lowest surface energy of 26 endings of 9 low-index faces that aren't polar, each in its smallest cell, at chemical potentials midway between those of the film's equilibria with its two neighbouring solids. In rev-vdW-DF2's tests of this slab with Cl, CO and an adatom, a finer k-mesh than the energies' moved an energy of adsorption by up to 0.01 eV (1.1%), a wider cell (where the site was the same) by 0.006 eV (0.5%), and more held layers by 0.04 eV (3.5%), where the percentages are of those energies' mean size. The film is taken to be this form of the crystal, though it may grow in another, or be amorphous.", "method": "Plane-wave PAW DFT in our DFT code. rev-vdW-DF2 made the structures and vibrations, from starts that learned potentials proposed, and r²SCAN+rVV10, optB88-vdW and RPBE are single points on those structures. optB88-vdW is close kin to rev-vdW-DF2, so their agreement shows little, and RPBE has no dispersion, so it binds large fragments too weakly. A star marks what is adsorbed. Each fragment is alone in its cell on a clean face, where a film that grows is crowded and rough. Energies are electronic, with no zero-point energy unless they say so. The slab is Ti24Si48, with its lowest 30 atoms held, in a cell of 1.36 nm² by 22.5 Å, with a dipole correction. Its k-mesh is 2×2 shifted for structures and 3×3 for energies, which are extrapolated from a Gaussian smearing of 0.2 eV. Each energy had a search for lower electronic states. rev-vdW-DF2's also tested for a magnet, and the other methods have spin only where it found one. Wavenumbers are with the slab held still, so by the reduced mass the stretch of a bond to one of its atoms is too low, by up to about half where that atom is much the lighter. Reactants and products are each at their lowest found, and apart, from runs that aren't among those timed here. For a metal complex that any cycle doses, a whole silane, H2, O2, O3 and N2O, that is only among the forms in which it lands from the gas. Free molecules and solids were relaxed in rev-vdW-DF2 too, in cells and meshes of their own, and each method has one cutoff for them and the slab. Atoms count as bonded within 1.22 times the sum of their covalent radii plus 0.1 Å, and hollows of different stacking aren't told apart.", "search": "The learned potential PET-MAD began 18 scans and 40 guesses with the bonds half made, and refined the lowest, which it also tried at 24 other places. Another learned potential climbed from 32 copies of the lowest tops. DFT tried 2 of the lowest paths, and a lower one may exist. Moves between sites and conformers are taken to be faster than the step. One calculator jumped between all these structures, which is the likely cause of any warning on its trajectory's energy.", "known_errors": ["Against 15 barriers of small molecules on Ru, Rh, Ir and NiAl, derived from measurements (three are those of functionals that match molecular beams, one of them RPBE), the mean absolute error was 0.41 eV (46% of the mean size) in rev-vdW-DF2, 0.50 (55%) in r²SCAN+rVV10, 0.35 (39%) in optB88-vdW and 0.16 (18%) in RPBE. On average rev-vdW-DF2 put the 7 from the gas 0.56 eV (77%) too low, the 5 splittings on the surface 0.29 eV (31%) too low and the 3 recombinations 0.28 eV (22%) too high. In rev-vdW-DF2, 29 differences between them of over 0.2 eV (0.87 on average) were 58% off, and 86% had the right sign. So rev-vdW-DF2 missed our pass mark (0.2 eV and 25%, with differences under 50% off and 85% right in sign). RPBE met it. Trends between faces are barely tested. No measured case had a halogen, a precursor or a large ligand, or was on Mo or a silicide.", "A random 162 steps were searched again on PET-MAD alone, about three times as hard and from another seed. In rev-vdW-DF2 its top was over 0.1 eV lower (about 14% of a typical barrier) in 24, and that much higher in 11. Only 10 of the lower ones were converged saddles that lead to the products, and those were at most 0.5 eV lower.", "As a test of the program alone, VASP made r²SCAN+rVV10 single points on the same structures for 1099 steps of smaller fragments without spin. Its barriers differed from our DFT code's by a mean 0.004 eV (0.6% of their mean size), and by at most 0.03."], "outcome": "On the lowest proposed path DFT found no saddle, and its start relaxed straight to the products. The top is no stationary point: DFT relaxed it with its reacting coordinates held where PET-MAD's path was highest, and with springs on any other bond within the adsorbate that was about to part.", "top_above_the_reactants_eV": {"rev-vdW-DF2": -0.02, "r²SCAN+rVV10": -0.02, "optB88-vdW": -0.04, "RPBE": -0.12, "range": "0.10 eV, of values near zero (0.02 eV without RPBE)"}, "top_above_the_free_molecule_eV": {"rev-vdW-DF2": -0.61, "r²SCAN+rVV10": -0.6, "optB88-vdW": -0.59, "RPBE": 0.19, "range": "0.80 eV, 161% of their mean size (0.02 eV without RPBE)", "signs": "differ, but only by RPBE's"}, "reaction_energy_eV": {"rev-vdW-DF2": -0.56, "r²SCAN+rVV10": -0.52, "optB88-vdW": -0.56, "RPBE": -0.52, "range": "0.04 eV, 7% of their mean size (0.04 eV without RPBE)", "signs": "agree"}, "rates": {"about": "By transition-state theory, at kT/h over the highest in free energy of the top and the two sides, with no tunnelling, diffusion or count of equivalent paths. Where two fragments meet, a constant is per site, and is to be multiplied by both coverages. The adsorbate's atoms vibrate harmonically on a rigid slab, with imaginary modes and those under 50 cm⁻¹ raised to that, which understates the entropy of what is loosely bound.", "°C": [200, 300, 400], "forward": {"rev-vdW-DF2_zero_point_change_to_the_top_eV": 0.03, "rev-vdW-DF2_prefactor_over_the_top_at_300_°C_per_s": "2.1e+12", "log10_rate_constant_per_s": {"rev-vdW-DF2": [12.1, 12.2, 12.2], "r²SCAN+rVV10": [12.1, 12.2, 12.2], "optB88-vdW": [12.4, 12.4, 12.4], "RPBE": [13.0, 13.1, 13.0], "range": [0.9, 0.9, 0.8], "range_without_RPBE": [0.3, 0.2, 0.2]}}, "backward": {"rev-vdW-DF2_zero_point_change_to_the_top_eV": 0.01, "rev-vdW-DF2_prefactor_over_the_top_at_300_°C_per_s": "2.2e+12", "log10_rate_constant_per_s": {"rev-vdW-DF2": [6.4, 7.5, 8.2], "r²SCAN+rVV10": [6.8, 7.8, 8.5], "optB88-vdW": [6.6, 7.6, 8.3], "RPBE": [7.6, 8.7, 9.3], "range": [1.2, 1.2, 1.1], "range_without_RPBE": [0.4, 0.3, 0.3]}}, "from_the_gas": {"about": "Of an ideal gas that is trapped at every collision, and then either leaves or takes this step, on 15 sites a nm².", "collisions_per_site_and_s_at_10_Pa": [5900.0, 5300.0, 4900.0], "log10_chance_per_collision": {"rev-vdW-DF2": [0.0, -0.1, -0.3], "r²SCAN+rVV10": [0.0, -0.1, -0.4], "optB88-vdW": [0.0, -0.1, -0.4], "RPBE": [-7.2, -6.5, -6.0], "range": [7.2, 6.4, 5.7], "range_without_RPBE": [0.0, 0.0, 0.1]}}}, "in_rev-vdW-DF2": {"apart": {"SiH2Br2*": "Si to 2 Si and 1 Ti; H to 1 Si and 1 Ti", "SiHBr2*": "Si to 1 Si and 1 Ti", "H*": "H to 1 Si and 1 Ti"}, "along_the_path": {"top": {"eV_against_the_top_on_the_structures_mesh": 0.0, "parting_Si2–H3_Å": 1.56, "bonded": "Si to 1 Ti; H to 1 Ti"}, "after": {"eV_against_the_top_on_the_structures_mesh": -0.23, "parting_Si2–H3_Å": 2.21, "bonded": "Si to 1 Si and 1 Ti; H to 1 Si and 1 Ti"}}, "at_the_top": {"bonds_to_the_slab_Å": {"Si2–Ti(s)": [2.85], "H3–Ti(s)": [1.88]}, "own_bonds_Å": {"Br1–Si2": 2.28, "Si2–H3": 1.56, "Si2–H4": 1.49, "Si2–Br5": 2.26}, "bader_charge_e": -0.27, "bader_charges_e": {"Br1": -0.64, "Si2": 2.28, "H3": -0.65, "H4": -0.61, "Br5": -0.64}, "work_function_eV": {"clean": 4.68, "with_it": 4.89}, "d_band_centre_of_the_bonded_atoms_when_clean_eV": 1.13, "largest_move_of_a_slab_atom_Å": 0.11, "wavenumbers_cm-1": "26i 16 19 25 77 112 208 313 373 500 613 703 1124 1618 2151", "structure_Å": "Br1 0.00 0.00 3.15; Si2 -1.56 -1.13 1.94; H3 -0.57 -1.42 0.76; H4 -2.81 -0.37 2.21; Br5 -1.71 -3.14 2.96; Ti(s) -1.35 -1.01 -0.90"}}, "notes": ["Another path has a saddle in rev-vdW-DF2, at +0.15 eV from this top.", "In RPBE the reactant lies above the free molecule at this structure, so that method's rates here mean little.", "In optB88-vdW, RPBE the top lies below the reactants or the products, so the barrier is only the rise to the higher of those."], "run_times": ["a search for a fragment's poses with the learned potential PET-MAD (77 atoms): 567 s on 16 vCPUs (AMD EPYC).", "a search for a step's saddles with the learned potential PET-MAD (77 atoms): 1,206 s on 16 vCPUs (AMD EPYC).", "rev-vdW-DF2 search for a saddle and its ends in our DFT code, with the learned potential PET-MAD choosing the steps, 2 runs (77 atoms): 92 to 804 s each on 16 vCPUs (AMD EPYC).", "rev-vdW-DF2 relaxation of a slab in our DFT code (72 atoms): 25 s on 16 vCPUs (AMD EPYC).", "rev-vdW-DF2 single point on a slab in our DFT code, with a search for lower electronic states, 3 runs (72 to 77 atoms): 15 to 201 s each on 16 vCPUs (AMD EPYC).", "r²SCAN+rVV10 single point on a slab in our DFT code, with a search for lower electronic states, 2 runs (72 to 77 atoms): 68 to 144 s each on 16 vCPUs (AMD EPYC).", "optB88-vdW single point on a slab in our DFT code, with a search for lower electronic states, 2 runs (72 to 77 atoms): 23 to 46 s each on 16 vCPUs (AMD EPYC).", "RPBE single point on a slab in our DFT code, with a search for lower electronic states, 2 runs (72 to 77 atoms): 31 to 35 s each on 16 vCPUs (AMD EPYC).", "searches for saddles and their ends with a learned potential, and not DFT (77 atoms): 23 s on one shared H100.", "rev-vdW-DF2 force constants of an adsorbate by finite differences in our DFT code (77 atoms): 418 s on 16 vCPUs (AMD EPYC)."]}